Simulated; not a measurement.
{"formula": "Zn2SnO4", "space_group": "P4_122", "property": "electronic permittivity and Born charges", "method": {"name": "HSE06 perturbation theory, with the ions held, on the structure from r²SCAN", "program": "dft", "known_error": "In our tests of HSE06 on 19 crystals without moments, the electronic permittivity was typically 2% from the measured one, and at worst 35% too low."}, "notes": ["The indices and the reflectance, at normal incidence, hold well below the gap and above the vibrations, and the polarisability is by Clausius and Mossotti's relation. A single permittivity is a mean over directions, and the single index and the reflectance follow from the mean electronic permittivity. The principal indices are listed lowest first, and the birefringence is their spread.", "Tensors have x along a and y in the plane of a and b, and a Born tensor is that of the atom at its site's listed position, with a row for each direction of the field. An element's sites are numbered in the structure's order.", "The structure's stability wasn't tested in HSE06.", "The values leave out spin–orbit coupling.", "The remaining notes are on the crystal's structure and ground state.", "The gap of an oxide of Zn, Cd, In or tetravalent Sn in r²SCAN is often half the real one."], "structure": {"cell": {"a": 6.133, "c": 8.616}, "sites": [["Zn", "4a", 0, 0.2248, 0], ["Zn", "4c", 0.2539, 0.2539, 0.375], ["Sn", "4b", 0.5, 0.2339, 0], ["O", "8d", 0.0103, 0.2553, 0.756], ["O", "8d", 0.2574, 0.4775, 0.9901]], "relaxed_in": "r²SCAN", "starting_structure": "a calculated one from the Alexandria database"}, "values": {"electronic_permittivity": 3.81, "refractive_index": 1.95, "principal_refractive_indices": [1.95, 1.952, 1.952], "birefringence": 0.002, "reflectance_below_the_gap": 0.104, "electronic_polarisability_Å3_per_formula_unit": 9.35, "electronic_permittivity_tensor": [[3.81, 0, 0], [0, 3.81, 0], [0, 0, 3.8]], "born_charges_e": [{"site": "Zn1", "mean": 2.24, "tensor": [[2.5, 0, -0.31], [0, 1.95, 0], [-0.23, 0, 2.26]]}, {"site": "Zn2", "mean": 2.34, "tensor": [[2.34, -0.01, 0.13], [-0.01, 2.34, -0.13], [-0.03, 0.03, 2.32]]}, {"site": "Sn", "mean": 3.86, "tensor": [[4.05, 0, 0.44], [0, 3.69, 0], [0.53, 0, 3.85]]}, {"site": "O1", "mean": -2.09, "tensor": [[-2.31, -0.14, -0.24], [-0.13, -2.0, 0.03], [-0.28, 0.05, -1.96]]}, {"site": "O2", "mean": -2.13, "tensor": [[-1.9, 0.16, -0.07], [0.16, -2.23, -0.17], [-0.11, -0.13, -2.26]]}]}, "measured": ["Measured on Zn2SnO4 (Fd-3m): electronic permittivity 4.13 (film, optical reflectance).", "Measured on Zn2SnO4 (Fd-3m): electronic permittivity 4.06 (film, optical reflectance).", "Measured on Zn2SnO4 (Fd-3m): refractive index 2."], "ground_state": {"method": "r²SCAN", "program": "dft", "energy_above_hull_meV_per_atom": 8, "magnetic_order": "none"}, "notes_on_the_results": {"notes": ["The field's k-mesh was a little too coarse. So the response is corrected by two thirds of the change that r²SCAN shows from that mesh to a converged one, since HSE06's electronic permittivity changed by about that share in our tests. Uncorrected, its mean is 3.79."]}, "run_times": {"this_property": ["HSE06 single point (28 atoms, 18 k-points): 57 s on 16 vCPUs (AMD EPYC).", "HSE06 DFPT permittivity and Born charges with their ground state (28 atoms, 18 k-points): 10 min on 16 vCPUs (AMD EPYC).", "r²SCAN DFPT permittivity and Born charges with their ground state, 2 runs (28 atoms): 53 s (18 k-points) and 3.8 min (54 k-points, 96-point k-mesh for the field's response in a reduced basis) on 16 vCPUs (AMD EPYC).", "Together these used 4.3 vCPU-hours."]}}